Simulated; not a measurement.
{"formula": "Ag3SeS", "space_group": "P-1", "property": "electric field gradients and quadrupole couplings", "method": {"name": "r²SCAN", "program": "dft", "known_error": "In our tests on 74 crystals, 83 quadrupole couplings of various elements lay typically 10% from the measured ones, and within 25% four times in five, though small ones can be far off."}, "notes": ["The gradients are for atoms at rest. Vzz is the tensor's principal value of largest size. A coupling is the size of eQVzz/h, for the isotope's tabulated quadrupole moment Q (Stone, IAEA, INDC(NDS)-0833, 2021). A site's number counts its element's sites in the structure's order."], "caution": "Some of these results are doubtful; see the notes after them.", "structure": {"cell": {"a": 5.241, "b": 5.271, "c": 8.223, "alpha": 96.81, "beta": 105.49, "gamma": 90.26}, "sites": [["Ag", "2i", 0.0606, 0.3088, 0.1739], ["Ag", "2i", 0.2616, 0.7425, 0.4868], ["Ag", "2i", 0.4229, 0.1802, 0.7889], ["Se", "2i", 0.4249, 0.6801, 0.7927], ["S", "2i", 0.0699, 0.816, 0.1992]], "relaxed_in": "r²SCAN", "starting_structure": "a calculated one from the Alexandria database"}, "values": {"sites": {"Ag1": {"Vzz_1e21_V_per_m2": 4.92, "asymmetry": 0.36}, "Ag2": {"Vzz_1e21_V_per_m2": -19.5, "asymmetry": 0.08}, "Ag3": {"Vzz_1e21_V_per_m2": 7.77, "asymmetry": 0.11}, "Se": {"Vzz_1e21_V_per_m2": -9.85, "asymmetry": 0.29}, "S": {"Vzz_1e21_V_per_m2": -5.13, "asymmetry": 0.2, "Vzz_axis": "at 33° to its shortest bond (to Ag)", "isotope": "33S", "quadrupole_coupling_size_MHz": 8.61, "highest_NQR_line_MHz": 4.33}}}, "ground_state": {"method": "r²SCAN", "program": "dft", "energy_above_hull_meV_per_atom": 50, "magnetic_order": "none"}, "notes_on_the_results": {"notes": ["By Löwdin's projections, S's p orbital along the axis of Vzz holds 1.70 electrons, and the two across it 1.58 each on average. These counts move charge from anions to cations, so they compare only between sites with like neighbours, and to about 0.03 electron. In our tests an imbalance of under 0.2 electron followed the gradient poorly.", "At Ag1, Ag2, Ag3 and Se, a coarser mesh of k-points may change the gradient by up to a quarter, or by 0.04 × 10²¹ V/m² where it is small."]}, "run_times": {"this_property": ["r²SCAN single point with electric field gradients, 2 runs (10 atoms): 19 s (960 k-points) and 51 s (1,872 k-points) on 16 vCPUs (AMD EPYC).", "r²SCAN single point (10 atoms, 480 k-points): 18 s on 16 vCPUs (AMD EPYC).", "Together these used 23 vCPU-minutes."]}}